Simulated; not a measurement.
{"formula": "KEuBr3", "space_group": "R-3", "property": "refractive index and optical absorption", "method": {"name": "r²SCAN+rVV10 by independent particles, moved to HSE06's gap, without excitons, local fields, phonons or spin–orbit coupling", "program": "dft", "known_error": "We have no test on magnets, and in our tests on 54 other crystals with direct gaps over 1.2 eV, it missed the refractive index measured below the gap by 3% on average."}, "notes": ["The onsets share the error of HSE06's gap. In our tests on three rock-salt chalcogenides of divalent europium, HSE06's gap was 1 to 1.5 eV narrower than the measured one, and we have no test on its other compounds.", "The remaining notes are on the crystal's structure and ground state.", "r²SCAN can make the volume of a compound of divalent Eu 5% too small.", "r²SCAN puts europium's filled 4f states too high, so the real gap may be much wider than r²SCAN's.", "r²SCAN+rVV10 can choose the wrong magnetic order, or give one to a crystal that really has none."], "caution": "Some of these results are doubtful; see the notes after them.", "structure": {"cell": {"a": 7.841, "c": 21.135}, "sites": [["K", "6c", 0, 0, 0.1408], ["Eu", "6c", 0, 0, 0.3435], ["Br", "18f", 0.0195, 0.3853, 0.9185]], "relaxed_in": "r²SCAN+rVV10", "starting_structure": "a calculated one from the Open Quantum Materials Database"}, "values": {"refractive_index_at_long_wavelengths": 1.65, "electronic_permittivity": 2.73, "refractive_index_at_589_nm": 1.68, "refractive_index_at_589_nm_by_polarisation": {"across c": 1.69, "along c": 1.67}, "birefringence_at_long_wavelengths": 0.016, "birefringence_at_589_nm": 0.021, "abbe_number": 29, "onset_of_direct_absorption_at_1_per_μm_eV": 3.91, "onset_above_band_gap_eV": 0.61, "onset_of_direct_absorption_at_10_per_μm_eV": 3.96, "direct_absorption_at_589_nm_per_μm": 0, "efficiency_of_an_ideal_solar_cell_0.5_μm_thick_by_direct_absorption_percent": 0.4}, "ground_state": {"method": "r²SCAN+rVV10", "program": "dft", "energy_above_hull_meV_per_atom": 53, "magnetic_order": "ferromagnetic", "kind_of_order_is_decided_in_this_method": false}, "notes_on_the_results": {"notes": ["Every transition is moved up by 2.05 eV, which makes the least direct gap 3.30 eV, as in HSE06. That is also its band gap.", "The transition across r²SCAN+rVV10's least direct gap, at Γ, is weak: its Kane energy 2|p|²/m is 0.07 eV, as a mean over polarisations (0.08 across c and 0.05 along c). That is summed over the 3 transitions within about 0.03 eV of the lowest. No transition at that point up to 3.0 eV higher has a mean Kane energy of 1 eV.", "Direct absorption that is under 1 per μm, but can still matter in a thick piece, begins at the least direct gap of 3.30 eV.", "The polarisations' onsets lie close together: their spread, from where one reaches 1 per μm to where all do, is 0.03 eV.", "Up to 10 eV, the mean ε₂, smoothed by 0.1 eV, has peaks of 1.1 at 4.1 eV, 0.28 at 6.1 eV and 3.9 at 8.9 eV.", "The shift exceeds the gap that it corrects, so the strength of the absorption near the edge is uncertain. Where that absorption is strong, the index is uncertain too, even at long wavelengths. In a magnet one shift for all transitions is crude, and those within an ion's own shell, which colour many such crystals, are missing. r²SCAN+rVV10 misplaces the f levels of Eu, so the transitions from or to them are unreliable.", "The remaining notes are on the crystal's structure and ground state.", "Another structure of this formula, one built by analogy with a form of KCaBr₃, in space group Cmcm, lies 28 meV per atom below the crystal.", "The magnetic order is undecided, since the lowest states are too close to rank with confidence.", "The gap depends on the order: in r²SCAN+rVV10 and on the same k-points, another state, with opposed spins and no net moment, has a gap that is 0.08 eV wider."]}, "run_times": {"this_property": ["HSE06 single point with band energies (10 atoms, 25 k-points, bands at 3 k-points, spin-polarised): 25 s on 16 vCPUs (Intel Xeon).", "r²SCAN+rVV10 single point with independent-particle optics (10 atoms, 256 k-points, 142 bands, k·p interpolation between the k-points, spin-polarised): 30 s on 16 vCPUs (AMD EPYC).", "r²SCAN+rVV10 single point with independent-particle optics (10 atoms, 256 k-points, 1 k-point for the optics, 42 empty bands, spin-polarised): 94 s on 16 vCPUs (Intel Xeon).", "Together these used 40 vCPU-minutes."]}}